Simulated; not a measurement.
{"formula": "Pb4InSb3O13", "space_group": "R3m", "property": "relaxed structure and formation energy", "method": {"name": "r²SCAN", "program": "dft", "known_error": "On oxides and halides in our tests, it missed measured formation enthalpies by 0.07 eV per atom and volumes by 1% on average. Its competing phases and elements may have used any of our builds. Put on one zero, their energies agreed within 0.13 meV per atom in nine of ten, but about one magnetic run in fifty ended in another state."}, "notes": ["A learned potential took the relaxation's first steps, and DFT finished it. No distortion of lower symmetry was looked for, except any that an order of spins or orbitals brings, so the crystal may be unstable against one.", "The values with spin–orbit coupling rest on a further run, with no atom moved. All the others leave it out. In our tests on four compounds of Pb, formation energies lay 0.12 eV per atom below measured enthalpies on average without the coupling, and 0.03 below with it.", "The hull is built from a list of measured and predicted phases of these elements, in the same method. Most of those were relaxed by a learned potential and then loosely by DFT, which in a few left the potential's cell as it was.", "Without spin–orbit coupling, which lowers free atoms of Tl, Pb, Bi and Po, the cohesive energy is too high.", "A label such as Pb1 counts that element's sites, in the structure's order.", "Our list of phases has no other structure of this formula, so none was compared.", "The relaxed crystal is itself among the listed phases, one from the Materials Project.", "The gap of an oxide of Zn, Cd, In or tetravalent Sn in r²SCAN is often half the real one.", "With spin–orbit coupling a gap in r²SCAN is usually too narrow, so it needn't be nearer the real one than the gap without."], "values": {"formation_energy_eV_per_atom": -1.57, "energy_above_hull_meV_per_atom": 0, "cohesive_energy_eV_per_atom": 4.34, "band_gap_eV": 1.76, "gap_is_direct": false, "least_direct_gap_eV": 1.99, "density_g_per_cm3": 8.4, "volume_Å3_per_atom": 14.27, "magnetic_order": "none", "formation_energy_with_spin_orbit_eV_per_atom": -1.504, "band_gap_with_spin_orbit_eV": 1.64, "least_direct_gap_with_spin_orbit_eV": 1.88, "dimensions_of_bonding": 3, "is_polar": true, "nearest_neighbours_Å": {"Sb–O": 1.95, "In–O": 2.15, "Pb–O": 2.27}, "neighbours": {"Pb1": "7 O (1 at 2.27 and 6 at 2.66 Å)", "Pb2": "7 O at 2.33 to 2.77 Å", "In": "6 O (3 at 2.15 and 3 at 2.17 Å) [InO₆ octahedron, angles 85 to 95°]", "Sb": "6 O at 1.95 to 2.02 Å [SbO₆ octahedron, angles 85 to 95°]", "O1": "4 Pb (1 at 2.27 and 3 at 2.33 Å)", "O2 and O5": "2 Sb at 2.00 to 2.02 Å (139° apart) and 2 Pb at 2.66 to 2.77 Å", "O3 and O4": "1 Sb at 1.95 to 1.96 Å, 1 In at 2.15 to 2.17 Å (Sb–O–In 131 to 132°) and 2 Pb at 2.60 to 2.62 Å"}, "shortest_distances_of_other_pairs_Å": {"Pb–Pb": 3.7, "In–Sb": 3.74, "Pb–Sb": 3.75, "Sb–Sb": 3.75, "Pb–In": 3.76}, "lowest_mixture_of_other_formulas": [{"formula": "Pb14Sb10O39", "space_group": "Amm2", "share_of_atoms": 0.857, "formation_energy_eV_per_atom": -1.483, "structure_is_by_analogy": true}, {"formula": "In2O3", "space_group": "Ia-3", "share_of_atoms": 0.102, "formation_energy_eV_per_atom": -1.851, "structure_is_from": "the Materials Project"}, {"formula": "InSbO4", "space_group": "P2_1/c", "share_of_atoms": 0.041, "formation_energy_eV_per_atom": -1.723, "structure_is_from": "Alexandria"}], "energy_above_that_mixture_meV_per_atom": -39}, "structure": {"cell": {"a": 7.522, "c": 18.351}, "sites": [["Pb", "3a", 0, 0, 0], ["Pb", "9b", 0.1668, 0.8332, 0.8303], ["In", "3a", 0, 0, 0.4972], ["Sb", "9b", 0.1672, 0.8328, 0.3303], ["O", "3a", 0, 0, 0.8763], ["O", "9b", 0.1304, 0.8696, 0.6817], ["O", "9b", 0.1426, 0.8574, 0.4357], ["O", "9b", 0.193, 0.807, 0.2259], ["O", "9b", 0.2019, 0.7981, 0.9782]], "relaxed_in": "r²SCAN", "before_relaxation": {"source": "a calculated one from the Materials Project", "space_group": "R3m", "cell": {"a": 7.625, "c": 18.535}, "sites": [["Pb", "3a", 0, 0, 0], ["Pb", "9b", 0.1667, 0.8333, 0.8313], ["In", "3a", 0, 0, 0.4988], ["Sb", "9b", 0.167, 0.833, 0.3318], ["O", "3a", 0, 0, 0.8763], ["O", "9b", 0.1312, 0.8688, 0.684], ["O", "9b", 0.1426, 0.8574, 0.4375], ["O", "9b", 0.1924, 0.8076, 0.2269], ["O", "9b", 0.2013, 0.7987, 0.9793]]}}, "notes_on_the_results": {"notes": ["Through its 7 O, Pb1 shares edges with 3 Pb and 6 Sb, and corners with 3 Pb. Through its 7 O, Pb2 shares edges with 3 Pb, 2 In and 4 Sb, and corners with 3 Pb. Through its 6 O, In shares edges with 6 Pb, and corners with 6 Sb. Through its 6 O, Sb shares edges with 6 Pb, and corners with 2 In and 4 Sb (Sb–O–Sb 139°).", "The formation energy is relative to fcc Pb, tetragonal In, rhombohedral Sb and O₂ molecules.", "No moments survive from a start with parallel spins.", "The band gap is indirect, from a point near k = (0.33, 0, 1.33) to Γ. The least direct gap lies at Γ. Here k is in the reciprocal axes of the conventional cell."]}, "run_times": {"relaxation_and_ground_state": ["The learned potential PET-MAD, first guess at the structure, which DFT may not use (21 atoms): 14 s on 4 vCPUs (AMD EPYC).", "r²SCAN single point, 2 runs (21 atoms, 3×3×3 k-mesh): 12 s and 22 s (spin-polarised) on 4 vCPUs (Intel Xeon).", "r²SCAN relaxation (21 atoms, 3×3×3 k-mesh, 6 steps): 25 s on 4 vCPUs (Intel Xeon).", "r²SCAN relaxation (21 atoms, 5×5×5 k-mesh, 2 steps): 10 s on 16 vCPUs (Intel Xeon).", "r²SCAN single point with band energies (21 atoms, 3×3×3 k-mesh, bands at 33 k-points): 18 s on 16 vCPUs (Intel Xeon).", "r²SCAN single point with band energies (21 atoms, 3×3×3 k-mesh, bands at 24 k-points): 26 s on 4 vCPUs (Intel Xeon).", "r²SCAN+SOC single point with band energies, 2 runs (21 atoms, 3×3×3 k-mesh): 14 s (with a search for the band edges over many further k-points) and 19 s (bands at 7 k-points) on 16 vCPUs (Intel Xeon).", "Together these used 23 vCPU-minutes."]}}